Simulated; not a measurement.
{"formula": "Ca5Ir19Si12", "space_group": "P-62m", "property": "Mössbauer parameters", "of": {"nucleus": "193Ir"}, "method": {"name": "r²SCAN", "program": "dft", "known_error": "These runs use's own PAW data, which differ from the ground state's."}, "notes": ["Spin–orbit coupling is left out, which can move the gradients at and beside Ir. In our tests it moved some heavy elements' by next to nothing, and Bi's in Bi₂Se₃ by over half.", "Where the asymmetry is near 1, the signs and Vzz's axis say little."], "structure": {"cell": {"a": 12.729, "c": 3.99}, "sites": [["Ca", "2c", "1/3", "2/3", 0], ["Ca", "3g", 0.182, 0, 0.5], ["Ir", "1a", 0, 0, 0], ["Ir", "3f", 0.5536, 0, 0], ["Ir", "3g", 0.7172, 0, 0.5], ["Ir", "6j", 0.1845, 0.8058, 0], ["Ir", "6k", 0.1259, 0.4876, 0.5], ["Si", "3f", 0.3704, 0, 0], ["Si", "3f", 0.817, 0, 0], ["Si", "6k", 0.1673, 0.6885, 0.5]], "relaxed_in": "r²SCAN", "starting_structure": "a guess, made by putting other elements into another crystal's structure, and relaxing or resizing it with learned potentials"}, "values": {"sites": {"Ir1": {"isomer_shift_mm_per_s": 1.73, "quadrupole_splitting_mm_per_s": 6.15, "Vzz_1e21_V_per_m2": 39.9, "asymmetry": 0, "Vzz_axis": "along c"}, "Ir2": {"isomer_shift_mm_per_s": -1.37, "quadrupole_splitting_mm_per_s": -1.47, "Vzz_1e21_V_per_m2": -9.35, "asymmetry": 0.34, "Vzz_axis": "at right angles to c (towards a neighbouring Si)"}, "Ir3": {"isomer_shift_mm_per_s": 0.2, "quadrupole_splitting_mm_per_s": 1.43, "Vzz_1e21_V_per_m2": 8.52, "asymmetry": 0.74, "Vzz_axis": "at right angles to c"}, "Ir4": {"isomer_shift_mm_per_s": -0.09, "quadrupole_splitting_mm_per_s": 2.21, "Vzz_1e21_V_per_m2": 13.6, "asymmetry": 0.58, "Vzz_axis": "at right angles to c"}, "Ir5": {"isomer_shift_mm_per_s": -0.16, "quadrupole_splitting_mm_per_s": 1.37, "Vzz_1e21_V_per_m2": 8.06, "asymmetry": 0.82, "Vzz_axis": "at right angles to c"}}, "mean_isomer_shift_mm_per_s": -0.18}, "ground_state": {"method": "r²SCAN", "program": "dft", "energy_above_hull_meV_per_atom": 0, "magnetic_order": "none"}, "notes_on_the_results": {"notes": ["The parameters are for atoms at rest. Velocities are for the γ ray of 73 keV. The splitting has the sign of eQVzz, for the ground level's tabulated quadrupole moment Q of +751 mb (Stone, IAEA, INDC(NDS)-0833, 2021). A site's number counts its element's sites in the structure's order.", "By Löwdin's projections in the DFT code, Ir1's d orbitals hold 8.34 electrons, and dxy + dx²−y² − (dxz + dyz)/2 − dz² is −0.25, with z along the axis of Vzz; Ir2's d orbitals hold 8.06 electrons, and dxy + dx²−y² − (dxz + dyz)/2 − dz² is +0.07, with z along the axis of Vzz; Ir4's d orbitals hold 8.12 electrons, and dxy + dx²−y² − (dxz + dyz)/2 − dz² is −0.16, with z along the axis of Vzz. These counts move charge from anions to cations, so they compare only between sites with like neighbours, and to about 0.03 electron. A positive imbalance makes Vzz more positive, but uneven p orbitals, which aren't counted, often outweigh it.", "The isomer shift is against Ir metal, from the density at the nucleus by a straight line that is fitted to the measured shifts of 7 sites. So few sites make the known error itself unsure, and five of them are complex ions, which we calculated in salts of our own choice."]}, "run_times": {"this_property": ["r²SCAN single point with electric field gradients (36 atoms, 208 k-points): 3.1 min on 4 vCPUs (Intel Xeon).", "r²SCAN single point with electric field gradients on a coarser k-mesh as a check (36 atoms, 176 k-points): 78 s on 4 vCPUs (AMD EPYC).", "r²SCAN single point (36 atoms, 208 k-points): 34 s on 16 vCPUs (AMD EPYC).", "Together these used 27 vCPU-minutes."]}}